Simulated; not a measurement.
{"material": "amorphous Si₉₁Zr₉ oxynitride with 39% N", "family": "silicate glasses and oxynitrides", "design": {"base": "Si", "second": "Zr", "second_percent": 9, "third": null, "third_percent": 0, "fourth": null, "fourth_percent": 0, "nitrogen": 39}, "nominal_atomic_percent": {"N": 24.41, "O": 38.18, "Si": 34.04, "Zr": 3.37}, "method": "One cell of this glass, which learned potentials quenched from the melt and DFT then relaxed. One cell's values scatter about the glass's. Springs kept the hot anions from pairing. So fast a quench leaves more disorder than a real glass has, and the composition may really crystallise or unmix. VASP then calculated the cells in r²SCAN+rVV10 at one k-point, without spin. A cell counts as relaxed if no force is over 0.15 eV/Å. A learned potential proposes how the ions follow a strain or a field, and directions in which it slides are pinned. That can leave one cell's modulus a fifth too high. The moduli are Voigt's averages, an upper bound. Neighbours are counted within 1.32 times the cation's usual distance to its three nearest anions, and their means are over the cations. The mean bond length averages each kind of bond's median. The formation energy is from the elements' crystals and molecules, whose runs had their own cutoff and k-meshes, with no correction. The electrons' responses are plain r²SCAN's. The spectrum is of independent electrons on a finer mesh, with the empty bands raised by HSE06's shift. Tauc's line is fitted where α is 30,000 to 200,000 per cm, and no gap is given where it ends well below the cells' lowest transitions. The index is at 633 nm, from ε∞ in a finite field, with that spectrum's dispersion.", "check_against_measurements": {"summary": "Against measurements on dense films and bulk glasses of oxides and oxynitrides, this method's mean error, and its root-mean-square error in a change, were: density 1% low and 5% (45 cases); Young's modulus 18% low and 21% (29 cases); index 1% high and 3% (34 cases); dielectric constant κ 3% low and 37% (76 cases); Tauc gap 13% low and 23% (31 cases, and 1 with no value). Over amorphous materials of all sorts, they were 1% high and 2% for 50 bond lengths, and 1% high and 13% for 53 coordination numbers. No formation energy or thermal conductivity was compared.", "properties": {"density": {"bar": "met", "least_change_taken_as_resolved": "12%"}, "Young's modulus": {"bar": "missed, with an error in a change of 21% (23% among films), against a bar of 11% and 64% for predicting no change", "least_change_taken_as_resolved": "26%"}, "refractive index": {"bar": "missed, with an error in a change of 4.1% among films, against a bar of 3.5% and 19% for predicting no change", "least_change_taken_as_resolved": "7%"}, "dielectric constant κ": {"bar": "missed, with an error in a change of 37% (45% among films), against a bar of 15% and 90% for predicting no change", "least_change_taken_as_resolved": "57%"}, "Tauc gap": {"bar": "missed, with an error in a change of 23%, against a bar of 9% and 39% for predicting no change", "least_change_taken_as_resolved": "26%"}, "mean bond length": {"bar": "missed, with an error in a change of 2.7% among films, against a bar of 2% and 22% for predicting no change", "least_change_taken_as_resolved": "4%"}, "mean coordination number": {"bar": "missed, with an error in a change of 13% (15% among films), against a bar of 10% and 69% for predicting no change", "least_change_taken_as_resolved": "17%"}}}, "atoms_in_the_cell": {"N": 24, "O": 38, "Si": 34, "Zr": 3}, "density_g_per_cm3": 3.006, "youngs_modulus_gpa": 159.389, "mean_coordination": 4.135, "mean_bond_length_angstrom": 1.726, "formation_energy_ev_per_atom": -2.22, "bulk_modulus_gpa": 111.562, "shear_modulus_gpa": 63.155, "failures": [], "structure_from_the_learned_potential": {"cubic_cell_side_angstrom": 10.63, "positions_angstrom": {"N": [[8.38, 10.398, 8.427], [5.717, 1.235, 3.772], [8.136, 1.626, 2.737], [0.972, 2.105, 8.938], [8.356, 4.647, 6.073], [9.999, 3.878, 2.136], [1.754, 1.086, 6.454], [4.934, 8.135, 6.519], [3.192, 2.041, 4.669], [4.575, 0.329, 6.306], [5.142, 3.972, 9.309], [9.587, 8.701, 10.479], [6.008, 3.173, 1.332], [2.306, 4.495, 8.996], [6.5, 9.424, 4.646], [9.667, 1.716, 6.926], [4.417, 4.416, 3.339], [7.795, 7.451, 6.403], [0.512, 10.178, 8.422], [8.461, 5.702, 0.639], [3.064, 10.032, 2.943], [2.911, 7.988, 1.291], [2.166, 10.515, 10.551], [6.315, 6.245, 4.733]], "O": [[0.157, 1.343, 3.193], [5.418, 10.438, 1.761], [6.99, 3.752, 3.882], [6.953, 8.014, 0.979], [3.22, 9.553, 8.163], [6.178, 6.373, 9.91], [9.723, 3.097, 4.65], [8.812, 9.194, 2.107], [10.292, 6.942, 2.015], [7.76, 3.597, 9.805], [6.092, 5.807, 1.901], [10.3, 4.335, 9.681], [1.887, 3.771, 3.009], [8.545, 5.798, 8.553], [9.148, 9.791, 5.931], [7.375, 10.355, 0.174], [1.687, 7.939, 9.56], [6.226, 5.556, 7.415], [3.77, 2.795, 7.338], [5.774, 9.832, 8.564], [0.188, 4.027, 7.117], [1.936, 7.421, 3.884], [4.02, 6.4, 8.381], [9.786, 8.069, 7.891], [8.61, 5.756, 3.46], [1.245, 5.244, 0.919], [1.338, 2.453, 0.86], [4.402, 7.259, 3.538], [10.389, 7.406, 5.461], [3.878, 5.711, 5.694], [2.212, 7.422, 6.577], [7.189, 0.976, 6.172], [3.451, 2.105, 9.889], [3.925, 5.145, 0.724], [6.308, 1.566, 9.51], [0.745, 9.436, 1.933], [1.212, 9.473, 5.162], [3.668, 1.984, 2.197]], "Si": [[3.593, 3.367, 8.86], [1.302, 7.893, 5.301], [6.7, 2.538, 2.866], [0.812, 3.799, 8.641], [9.597, 3.373, 6.233], [10.223, 8.449, 1.497], [3.34, 1.639, 6.301], [7.608, 5.096, 4.547], [1.954, 1.603, 10.267], [6.369, 7.858, 5.496], [3.739, 6.907, 6.796], [9.299, 8.211, 6.358], [1.012, 3.824, 1.647], [9.615, 2.463, 3.152], [8.574, 0.427, 6.818], [7.792, 5.862, 7.138], [9.407, 5.517, 2.078], [2.284, 9.576, 1.335], [6.926, 6.424, 0.699], [5.03, 4.59, 1.737], [5.952, 0.345, 5.291], [4.368, 0.599, 2.716], [6.289, 3.029, 10.201], [9.735, 9.348, 8.87], [4.717, 5.824, 4.296], [6.918, 0.109, 9.262], [3.133, 8.038, 2.962], [8.796, 4.834, 9.825], [5.398, 5.549, 8.775], [3.296, 3.102, 3.406], [8.118, 9.014, 0.57], [0.571, 1.108, 7.635], [1.927, 9.472, 9.128], [4.631, 9.625, 7.405]], "Zr": [[2.502, 6.234, 10.431], [7.109, 10.335, 2.816], [1.551, 0.583, 4.376]]}}, "structure_relaxed_by_dft": {"cubic_cell_side_angstrom": 10.628, "positions_angstrom": {"N": [[8.375, 10.396, 8.417], [5.72, 1.227, 3.761], [8.13, 1.613, 2.743], [0.975, 2.106, 8.935], [8.355, 4.644, 6.075], [9.993, 3.871, 2.135], [1.755, 1.109, 6.447], [4.927, 8.129, 6.517], [3.21, 2.025, 4.658], [4.567, 0.318, 6.291], [5.138, 3.981, 9.314], [9.587, 8.696, 10.473], [6.006, 3.168, 1.334], [2.309, 4.497, 8.992], [6.49, 9.419, 4.644], [9.671, 1.711, 6.914], [4.411, 4.414, 3.343], [7.795, 7.448, 6.396], [0.517, 10.18, 8.421], [8.467, 5.709, 0.645], [3.073, 10.02, 2.946], [2.906, 7.982, 1.296], [2.171, 10.517, 10.545], [6.31, 6.237, 4.734]], "O": [[0.161, 1.336, 3.187], [5.415, 10.44, 1.757], [6.978, 3.739, 3.896], [6.946, 8.019, 0.995], [3.218, 9.55, 8.16], [6.185, 6.382, 9.916], [9.707, 3.091, 4.644], [8.808, 9.193, 2.107], [10.292, 6.949, 2.037], [7.76, 3.601, 9.805], [6.099, 5.799, 1.913], [10.3, 4.332, 9.685], [1.877, 3.769, 3.017], [8.548, 5.808, 8.557], [9.146, 9.792, 5.92], [7.375, 10.356, 0.17], [1.675, 7.942, 9.567], [6.227, 5.567, 7.423], [3.783, 2.793, 7.333], [5.774, 9.826, 8.555], [0.188, 4.023, 7.117], [1.944, 7.424, 3.887], [4.017, 6.404, 8.393], [9.79, 8.073, 7.878], [8.605, 5.754, 3.467], [1.241, 5.247, 0.922], [1.339, 2.455, 0.863], [4.409, 7.263, 3.55], [10.385, 7.408, 5.444], [3.88, 5.7, 5.706], [2.205, 7.41, 6.583], [7.187, 0.981, 6.157], [3.453, 2.107, 9.887], [3.924, 5.155, 0.733], [6.303, 1.571, 9.499], [0.741, 9.45, 1.92], [1.233, 9.476, 5.18], [3.659, 1.985, 2.187]], "Si": [[3.595, 3.37, 8.855], [1.304, 7.89, 5.302], [6.698, 2.533, 2.868], [0.813, 3.802, 8.641], [9.596, 3.37, 6.229], [10.225, 8.446, 1.49], [3.348, 1.638, 6.295], [7.599, 5.088, 4.55], [1.953, 1.604, 10.267], [6.365, 7.853, 5.49], [3.736, 6.902, 6.801], [9.295, 8.21, 6.346], [1.004, 3.824, 1.651], [9.608, 2.453, 3.145], [8.571, 0.43, 6.807], [7.795, 5.865, 7.14], [9.41, 5.516, 2.089], [2.288, 9.573, 1.329], [6.928, 6.427, 0.712], [5.028, 4.586, 1.741], [5.949, 0.345, 5.284], [4.361, 0.604, 2.719], [6.285, 3.032, 10.201], [9.738, 9.348, 8.862], [4.713, 5.817, 4.302], [6.914, 0.113, 9.253], [3.142, 8.04, 2.961], [8.798, 4.842, 9.828], [5.401, 5.556, 8.784], [3.289, 3.1, 3.406], [8.115, 9.009, 0.556], [0.576, 1.111, 7.63], [1.926, 9.475, 9.125], [4.627, 9.62, 7.397]], "Zr": [[2.499, 6.239, 10.429], [7.11, 10.317, 2.804], [1.558, 0.585, 4.379]]}}, "run_times": ["melt and quench on the learned potential PET-MAD-S 1.6 (with VASP's single points, to correct its pressure), 6 runs (96 to 99 atoms): 3,021 to 7,133 s each on 4 vCPUs (AMD EPYC, Intel Xeon).", "r²SCAN+rVV10 relaxation in VASP, 6 runs (96 to 99 atoms): 224 to 471 s each on 16 vCPUs (AMD EPYC, Intel Xeon).", "r²SCAN response to a field in VASP, 4 runs (96 to 99 atoms): 612 to 1,815 s each on 16 vCPUs (AMD EPYC, Intel Xeon).", "r²SCAN+rVV10 force constants in VASP, 4 runs (96 to 99 atoms): 315 to 1,145 s each on 16 vCPUs (AMD EPYC, Intel Xeon).", "r²SCAN+rVV10 elastic constants in VASP, 6 runs (96 to 99 atoms): 576 to 1,153 s each on 16 vCPUs (AMD EPYC, Intel Xeon).", "HSE06 levels in VASP, 4 runs (96 to 99 atoms): 94 to 166 s each on 16 vCPUs (AMD EPYC, Intel Xeon).", "r²SCAN optical spectrum in VASP, 4 runs (96 to 99 atoms): 289 to 758 s each on 16 vCPUs (AMD EPYC, Intel Xeon)."]}